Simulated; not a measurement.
{"formula": "CuAlTeSe", "space_group": "Cc", "property": "doping limits", "method": {"name": "r²SCAN supercells of the charged native defects, at one k-point, corrected for their size, and set against HSE06's band edges", "program": "VASP 6.6.1, with our DFT code for the band edges and the permittivity, and pydefect 0.10.1 for the correction", "known_error": "Where two crystals' limits differed by 0.75 eV or more, the one with the lower value had reached the higher measured carrier density in 26 of 26 p-type pairs, mostly against three oxides, and 36 of 47 n-type ones, and in wide gaps the limits can be too hopeful by 0.7 eV or more."}, "notes": ["The limits are from vacancies of Cu, Al, Te and Se; interstitial Cu, Al, Te and Se; the antisites Se on Cu, Se on Al, Te on Cu, Te on Al, Cu on Se, Cu on Te, Al on Se, Al on Te, Al on Cu and Cu on Al. Net charges are in brackets, with any spin. With its electrons paired, each is taken at its usual charges, or, if it has none, at growing charges of both signs, up to one that is too great for it, and beyond 4 only as far as its ions' full charges lead. Unpaired electrons are tried where one of those states has a level for them. A listed state needn't be the defect's stable one anywhere in the gap, and at a high charge may include carriers that the host traps beside it. The supercell has 48 atoms, and its images lie 10.8 Å apart. There, at one mean-value k-point, away from Γ, VASP relaxed 96 defect structures with PBEsol, and then, with r²SCAN, each defect's best at each charge that it held. A relaxation stops, often at its first step in the second functional, once it is predicted to gain under 4 meV more in the first or 8 meV in the second, and that gain is counted. One that runs out of steps may have up to 50 meV left. The size correction (after Kumagai and Oba) uses a static permittivity of 9.6 to 9.9 by axis.", "A limit is the Fermi level at which the first of these native defects costs nothing, and says nothing of whether a dopant dissolves or is shallow.", "The remaining notes are on the crystal's structure and ground state.", "r²SCAN puts Cu's and Ag's filled d levels too high, so such a compound's gap is typically 0.6 to 1.1 eV too narrow, and can close."], "caution": "Some of these results are doubtful; see the notes after them.", "values": {"host_band_gap_eV": 2.16, "p_type_limit_above_valence_band_eV": -0.12, "n_type_limit_below_conduction_band_eV": 1.21, "growth_for_these_limits": "the best for each doping"}, "structure": {"cell": {"a": 8.228, "b": 8.225, "c": 7.037, "beta": 124.99}, "sites": [["Cu", "4a", 0, 0.1375, 0], ["Al", "4a", 0.0245, 0.3869, 0.499], ["Te", "4a", 0.1355, 0.1218, 0.7498], ["Se", "4a", 0.1385, 0.3758, 0.2491]], "relaxed_in": "r²SCAN", "starting_structure": "a calculated one from the Open Quantum Materials Database"}, "ground_state": {"method": "r²SCAN", "program": "our DFT code", "energy_above_hull_meV_per_atom": 16, "magnetic_order": "none"}, "notes_on_the_results": {"notes": ["Aligned by the mean electrostatic potential, HSE06's valence-band top lies 0.59 eV below r²SCAN's, and its conduction-band bottom 0.06 eV above r²SCAN's, whose gap is 1.52 eV with the supercell's settings. These values leave out spin–orbit coupling, which narrows the ground state's gap by 0.05 eV. The chemical potentials are bounded by the crystal's competing phases, calculated in our DFT code with r²SCAN at 0 K. Any lower form of its own formula is ignored. These energies put the crystal 16 meV per atom above its competing phases of other formulas, which is within the functional's error, so it is taken as level with them, which narrows the chemical potentials' range or fixes them.", "p-type limit: −0.12 eV, counted from the valence-band top into the gap, and so inside the band. Only with the Fermi level there would Al on Cu (2+) cost nothing. By HSE06's edges that is too near the edge to tell whether p-type doping is hindered. This is with chemical potentials, counted from the elements at 0 K, of −0.14 eV for Cu, −1.47 eV for Al, −0.05 eV for Te and −0.70 eV for Se, in equilibrium with solid CuAlSe₂ from the Materials Project, solid CuAlTe₂ from the Materials Project, solid CuTe from our own calculations and solid Al₂TeSe₂ (structure by analogy). The limit depends on how stable solid CuTe really is, for which only a predicted structure was used.", "In that growth, with the Fermi level at the valence-band top, the formation energies, in the order in which the donors would pin it, are 0.24 eV for Al on Cu (2+), 0.57 eV for interstitial Cu (+), 2.40 eV for interstitial Al (3+), 2.48 eV for Te on Cu (3+), 1.89 eV for the Te vacancy (2+), 2.29 eV for the Se vacancy (2+), 2.40 eV for interstitial Al (2+, spin 1/2), 1.41 eV for Te on Al (+), 5.07 eV for Al on Se (3+), 1.69 eV for Al on Cu (+, spin 1/2), 1.77 eV for Te on Cu (+), 2.09 eV for Se on Al (+), 4.23 eV for Al on Se (2+, spin 1/2), 6.52 eV for Al on Te (3+), 2.21 eV for Se on Cu (+), 2.39 eV for Cu on Se (+), 2.65 eV for Cu on Te (+), 5.67 eV for Al on Te (2+, spin 1/2), 2.95 eV for the Te vacancy (+, spin 1/2), 3.28 eV for the Se vacancy (+, spin 1/2), 3.77 eV for Al on Se (+) and 4.02 eV for Al on Te (+). Where a defect costs more at a greater charge, by these energies it never takes that charge with the Fermi level in the gap. Al on Cu (2+) has 2 Se at 2.44 Å and 2 Te at 2.61 Å, where Cu had 2 Se at 2.44 Å and 2 Te at 2.57 Å.", "n-type limit: 1.21 eV, counted from the conduction-band bottom into the gap. With the Fermi level there, the Cu vacancy (−) costs nothing. This is with chemical potentials, counted from the elements at 0 K, of 0.00 eV for Cu, −1.33 eV for Al, −0.18 eV for Te and −0.84 eV for Se, in equilibrium with elemental Cu, solid CuAlSe₂ from the Materials Project, solid CuAlTe₂ from the Materials Project and solid CuTe from our own calculations.", "In that growth, with the Fermi level at the conduction-band bottom, the formation energies, in the order in which the acceptors would pin it, are −1.21 eV for the Cu vacancy (−), −0.89 eV for Cu on Al (−, spin 1/2), −1.77 eV for Cu on Al (2−), −1.56 eV for the Al vacancy (3−), −0.99 eV for the Al vacancy (2−, spin 1/2), 1.14 eV for the Se vacancy (2−), 1.85 eV for the Te vacancy (3−, spin 1/2), 1.86 eV for the Se vacancy (3−, spin 1/2), 2.66 eV for Cu on Te (3−), 3.59 eV for Cu on Te (4−, spin 1/2), 2.83 eV for Cu on Se (3−), 1.90 eV for interstitial Se (2−), 2.16 eV for the Te vacancy (2−), 2.27 eV for Cu on Te (2−, spin 1/2), 2.31 eV for Cu on Se (2−, spin 1/2), 4.12 eV for Al on Te (3−), 4.28 eV for Al on Se (3−), 2.99 eV for interstitial Te (2−), 1.61 eV for the Se vacancy (−, spin 1/2), 3.57 eV for Al on Te (2−, spin 1/2), 3.70 eV for Al on Se (2−, spin 1/2), 1.93 eV for Cu on Se (−), 2.16 eV for interstitial Se (−, spin 1/2), 2.40 eV for Cu on Te (−), 2.49 eV for the Te vacancy (−, spin 1/2), 3.19 eV for interstitial Te (−, spin 1/2), 3.63 eV for Al on Se (−) and 3.69 eV for Al on Te (−). Where a defect costs more at a greater charge, by these energies it never takes that charge with the Fermi level in the gap. For a lower form of Cu on Se (3−) there is only a rough estimate from PBEsol, by which it would pin the Fermi level later. Around the Cu vacancy (−), its 2 nearest Se (at first 2.44 Å away) move about 0.05 Å inwards, and its 2 nearest Te (at first 2.57 Å away) move about 0.15 Å inwards.", "Se on Cu (3+), Se on Cu (2+), Se on Al (3+), Se on Al (2+), Te on Cu (2+), Te on Al (3+), Te on Al (2+), Cu on Se (3+), Cu on Se (2+), Cu on Te (3+), Cu on Te (2+), Al on Se (5+), Al on Se (4+), Al on Te (5+) and Al on Te (4+) are left out, since each doesn't hold that charge here, and takes electrons from the valence band or from distant atoms. Whether a defect holds a charge was tested only in PBEsol or r²SCAN, so a state that is left out might be held with the Fermi level between r²SCAN's band edge and HSE06's. The p-type limit lies beyond r²SCAN's own band edge, so such a state could pin the Fermi level sooner. A hole or an electron in a wide orbital that is made of a band's own states is taken to move with that band's edge from r²SCAN to HSE06. The formation energies above include that change, which is 1.17 eV for Al on Se (3+), 0.59 eV for Al on Se (2+, spin 1/2), 2.34 eV for Al on Te (3+) and 1.76 eV for Al on Te (2+, spin 1/2)."]}, "run_times": {"this_property": ["Our DFT code, r²SCAN single point (8 atoms, 60 k-points): 10 s on 4 vCPUs (Intel Xeon).", "Our DFT code, HSE06 single point with band energies (8 atoms, 60 k-points, bands at 3 k-points): 89 s on 16 vCPUs (Intel Xeon).", "Our DFT code, r²SCAN single point with band energies (8 atoms, 100 k-points, bands at 4 k-points): 20 s on 4 vCPUs (Intel Xeon).", "Our DFT code, r²SCAN DFPT Γ-point phonons, permittivity and Born charges with their ground state (8 atoms, 75 k-points, 320-point k-mesh for the density and further k-points of its own for the field's response): 83 s on 16 vCPUs (AMD EPYC).", "pydefect, finite-size charge corrections, 149 runs: 2 to 3 s each on 4 vCPUs, summing to 5.4 min.", "Its runs, timed or not, include those on the perfect crystal, and any on an element, but not those behind its hull of competing phases."]}}